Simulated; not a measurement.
{"formula": "Cs3Sn2Br4Cl3", "space_group": "Immm", "property": "Bader charges", "method": {"name": "r²SCAN+rVV10, with Bader's analysis of the density", "program": "our DFT code", "known_error": "In our tests on over 100 crystals, our DFT code's and VASP's mean charges of an element differed by 0.01 e in the median, and by about 0.3 e at most, in perchlorates, where our DFT code's match a calculation with all the electrons."}, "notes": ["Sites are numbered by element in the order of the structure's list, and are given only where an element's atoms differ by 0.05 e or more.", "A Bader charge is not an oxidation state: in a salt it's usually smaller, and in an alloy it also counts how the atoms share the space.", "Our own script averages the atoms' charges, and gives any maximum of the density on a bond between two like atoms of a non-metal or metalloid to those atoms.", "The values leave out spin–orbit coupling.", "The remaining notes are on the crystal's structure and ground state.", "With spin–orbit coupling a gap in r²SCAN+rVV10 is usually too narrow, so it needn't be nearer the real one than the gap without."], "caution": "The crystal's structure or ground state is in some doubt; see the notes after the results.", "structure": {"cell": {"a": 5.521, "b": 5.759, "c": 28.812}, "sites": [["Cs", "2a", 0, 0, 0], ["Cs", "4i", 0, 0, 0.1785], ["Sn", "4i", 0, 0, 0.4031], ["Br", "4i", 0, 0, 0.3016], ["Br", "4j", 0.5, 0, 0.0916], ["Cl", "2c", 0.5, 0.5, 0], ["Cl", "4j", 0.5, 0, 0.4057]], "relaxed_in": "r²SCAN+rVV10", "starting_structure": "a calculated one from the Alexandria database"}, "values": {"mean_charges_e": {"Cs": 0.87, "Sn": 1.25, "Br": -0.72, "Cl": -0.75}, "charges_of_unlike_sites_e": {"Br1": -0.75, "Br2": -0.69}, "mean_basin_volumes_Å3": {"Cs": 41.3, "Sn": 21.3, "Br": 43.2, "Cl": 34.3}}, "ground_state": {"method": "r²SCAN+rVV10", "program": "our DFT code", "energy_above_hull_meV_per_atom": 16, "magnetic_order": "none"}, "notes_on_the_results": {"notes": ["The basins leave out 3% of the cell, where the density is under 0.001 electrons per bohr³.", "The remaining notes are on the crystal's structure and ground state.", "The crystal's relaxation began in space group Imm2 with 12 atoms in the primitive cell, and ended within 0.03 Å of the higher symmetry of space group Immm.", "At its size, the gap in r²SCAN+rVV10 is typically 20 to 40% too narrow, by our tests, and can be under half the real one."]}, "run_times": {"this_property": ["Our DFT code, r²SCAN+rVV10 single point with Bader charges (12 atoms, 96 k-points): 72 s on 4 vCPUs (Intel Xeon)."]}}